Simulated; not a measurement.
{"property": "hyperfine couplings of a paramagnetic defect, as ESR and ENDOR would see them", "host": "diamond", "formula": "C", "defect": "N on a site of C next to Si on a site of C", "symbol": "N_C–Si_C", "charge": 0, "spin_S": "1/2", "method": "Every coupling is calculated by DFT, and not measured, in the plane-wave PAW program VASP 6.6.1 (a patched build), with the tensors as in Szász, Hornos, Marsman and Gali (Phys. Rev. B 88, 075202). Each is under its method's name: the screened hybrid HSE06; DD-PBE0, an unscreened hybrid with a share of 1/ε∞ = 0.173 of exact exchange (with ε∞ from r²SCAN in our DFT code); the meta-GGA r²SCAN; or the GGA PBEsol. With less exact exchange a trapped carrier tends to spread further. The cell has 216 sites, on r²SCAN's lattice from our DFT code, with the Γ point alone, a cutoff of 400 eV and the PAW files C, N and Si_GW. The starting structure and the spin came from an earlier search over sites, shapes and spins, in r²SCAN and HSE06 in our DFT code. HSE06 relaxed it at that spin, aiming at forces under 0.05 eV/Å. Each method was then made self-consistent at that one structure and spin, from HSE06's orbitals. The contact term includes VASP's perturbative term for the core's polarisation at C and N, which VASP finds with a GGA's potential in every method. It leaves out the frozen core's polarisation at Si. The calculation is scalar-relativistic, with no spin–orbit coupling, and so has no g shift and no orbital term. It has no vibrations either. Nuclear spins, moments and abundances are from EasySpin's table, after Stone (IAEA INDC(NDS)-0658 and 0650).", "lab_check": "For nuclei other than transition-metal guests' own, the method passed its check against 73 measured couplings of 45 centres: HSE06's median error in a coupling's size was 7%, with 65 within 30%. DD-PBE0's was 7%, r²SCAN's 10% and PBEsol's 19%. HSE06's median error in 16 measured quadrupole couplings' sizes was 8%, and 58 of 71 centres had the point group of their source's model. Signs weren't checked, and many of the measured values were read from abstracts or from others' tables. Another 8 measured centres have no finished calculation.", "known_error": "In tests in HSE06 on a few centres, the largest coupling of the atom with the most spin changed by up to 7% in a cell twice as large (5 centres, in SiC, AlN, Si₃N₄ and HfO₂), by up to 3% with a higher cutoff and finer grids (9 centres), and by under 1% when relaxed further (10). In the first two of those tests, weaker couplings changed by up to 11% and 6%. All of those were at the Γ point. For five more centres in smaller cells of InGaZnO₄, In₂O₃ and ZnO, three of them at a mean-value point, the higher cutoff and finer grids changed none by over 4%. In narrower gaps the spin reaches further, and the errors are larger: for Se⁺ in Si, in PBEsol, 512 sites on a mesh changed the nearest Si's coupling by about 20%, and a weaker one by over a factor of two. Each PAW file was tested on a few small radicals or free ions, against all-electron X2C in PySCF in the same functional, with the coupling's operator by our own code. Each isotope below has VASP's error in a for the worst test with s-like spin, and for the worst with pure p or d spin, whose a comes from polarisation alone, where there was such a test. Those errors are percentages of the all-electron HSE06 value, and a positive one lies on the side away from zero. With p or d spin, much of r²SCAN's and PBEsol's difference from HSE06 in a is this error in the core's treatment, so b and the atoms' spins compare the functionals more fairly. The field gradients weren't tested in that way. Quadrupole couplings of B, Zn, Ga, Ge and In may be somewhat off. Searching 61 defects again, with three times the random moves, found a lower state at 7 of their 183 stable charges (4%).", "definitions": "Couplings are for H = S·A·I, with the state's whole spin S, and include the sign of the isotope's magnetic moment. The isotropic part a is the contact term. The axial part b is half of the dipolar principal value of largest size, so an axial tensor has a + 2b along its axis and a − b across it. At g = 2, 28.0 MHz splits a line by 1 mT. Vzz is the electric field gradient's principal value of largest size, and η is |Vxx − Vyy|/|Vzz|. In the methods other than HSE06, b and Vzz are from the principal values whose axes lie nearest to HSE06's. An atom's spin is the net spin, in electrons, of all the space that is nearer to it than to any other atom, so a vacancy's is shared among its neighbours. The parts by angular momentum are those within its PAW sphere, which misses much of a diffuse orbital and can take in some of a neighbour's. Places are in Å from the defect's middle. They and the axes are in the Cartesian frame of the primitive cell below. A small v is a vacancy.", "structure_in_HSE06": {"in_words": "One Si lies on a 4-fold site of C, with 1 N at 1.65 Å and 3 C at 1.73 to 1.74 Å. One N lies 0.30 Å from a 4-fold site of C, with 2 C at 1.44 Å and 1 Si at 1.65 Å. Those two atoms are 1.65 Å apart.", "atoms_as_element_x_y_z_spin": ["Si 0.42 -0.58 0.42 0.00", "N -0.42 0.58 -0.42 0.18", "C -1.33 1.26 0.45 0.00", "C 0.45 1.26 -1.33 0.00", "C -0.57 -1.59 1.41 0.00", "C 1.41 -1.59 -0.57 0.00", "C 1.44 0.38 1.44 0.00", "C -1.49 -0.79 -1.48 0.58"]}, "spin_on_all_atoms_by_element": {"HSE06": {"C": 0.81, "N": 0.18, "Si": 0.0}, "DD-PBE0": {"C": 0.82, "N": 0.18, "Si": 0.0}, "r²SCAN": {"C": 0.82, "N": 0.17, "Si": 0.0}, "PBEsol": {"C": 0.81, "N": 0.18, "Si": 0.01}}, "isotopes": {"¹⁴N": {"I": "1", "γ/2π_MHz/T": 3.078, "Q_barn": 0.02044, "natural_abundance_percent": 99.632, "tests_on_radicals": {"with s-like spin": {"all_electron_a_in_HSE06_MHz": 127, "VASP's_error_percent": {"HSE06": 2, "r²SCAN": 13, "PBEsol": 5}}, "with pure p spin": {"all_electron_a_in_HSE06_MHz": 26.2, "VASP's_error_percent": {"HSE06": 6, "r²SCAN": 67, "PBEsol": 22}}, "VASP's_error_in_b_in_HSE06_percent": 3}}, "²⁹Si": {"I": "1/2", "γ/2π_MHz/T": -8.465, "natural_abundance_percent": 4.6832, "tests_on_radicals": {"with s-like spin": {"all_electron_a_in_HSE06_MHz": -416, "VASP's_error_percent": {"HSE06": 1, "r²SCAN": -5, "PBEsol": 2}}, "with pure p spin": {"all_electron_a_in_HSE06_MHz": -145, "VASP's_error_percent": {"HSE06": 3, "r²SCAN": -15, "PBEsol": 8}}, "VASP's_error_in_b_in_HSE06_percent": -1}}, "¹³C": {"I": "1/2", "γ/2π_MHz/T": 10.708, "natural_abundance_percent": 1.07, "tests_on_radicals": {"with s-like spin": {"all_electron_a_in_HSE06_MHz": 288, "VASP's_error_percent": {"HSE06": 1, "r²SCAN": 9, "PBEsol": 5}}, "with pure p spin": {"all_electron_a_in_HSE06_MHz": 83.2, "VASP's_error_percent": {"HSE06": 5, "r²SCAN": 40, "PBEsol": 19}}, "VASP's_error_in_b_in_HSE06_percent": 3}}}, "about_the_shells": "No symmetry was imposed on the runs. The approximate point group has those of the crystal's operations that keep the nearby atoms within 0.07 Å (0.2 Å in a flexible network, if its bonds match), and the main spins and their couplings within 15%, in HSE06 or on a mesh if one was run. Spins and tensors are averaged over it, since the supercell and its k-point often have less symmetry than the defect. Where they split like nuclei by more than that, the group found is too low. A shell is the nuclei of one element that lie about as far from the defect's middle and whose principal values match within about 5% of the largest, by symmetry or by chance. Its values are their mean, and its place, neighbours and axis are those of one of them. Only the defect's own atoms, those with the most spin and the most strongly coupled are given, and none that lies nearly as close to the defect's image in the next cell. The values are for one frozen structure, whose spin can be gathered on fewer atoms than ESR finds. A real centre that hops or tunnels between like distortions shows their average, and one on another of the host's sites may differ.", "approximate_point_group": "Cs", "shells": [{"nucleus": "¹⁴N", "count": 1, "role": "the defect's own", "place_Å": "-0.42 0.58 -0.42", "from_the_nearest_atom_with_the_most_spin_Å": 2.04, "neighbours": "2 C at 1.44 Å and 1 Si at 1.65 Å", "spin_on_each_atom": {"HSE06": 0.182, "DD-PBE0": 0.181, "r²SCAN": 0.173, "PBEsol": 0.179}, "spin_in_its_sphere_in_HSE06": {"s": 0.029, "p": 0.124}, "isotropic_a_MHz": {"HSE06": 91.8, "DD-PBE0": 89.9, "r²SCAN": 91.5, "PBEsol": 86.3}, "core's_part_of_a_in_HSE06_MHz": -8.87, "axial_b_MHz": {"HSE06": 10.3, "DD-PBE0": 10.2, "r²SCAN": 9.87, "PBEsol": 9.66}, "principal_values_in_HSE06_MHz": [112, 81.6, 81.4], "axis_of_b_in_HSE06": "0.53 0.65 0.53", "quadrupole_coupling_eQVzz/h_MHz": {"HSE06": -4.09, "DD-PBE0": -4.02, "r²SCAN": -4.12, "PBEsol": -3.6}, "η_in_HSE06": 0.94}, {"nucleus": "²⁹Si", "count": 1, "role": "the defect's own", "place_Å": "0.42 -0.58 0.42", "from_the_nearest_atom_with_the_most_spin_Å": 2.7, "neighbours": "1 N at 1.65 Å and 3 C at 1.73 to 1.74 Å", "spin_on_each_atom": {"HSE06": 0.003, "DD-PBE0": 0.004, "r²SCAN": 0.002, "PBEsol": 0.006}, "spin_in_its_sphere_in_HSE06": {"p": -0.002, "d": 0.002}, "isotropic_a_MHz": {"HSE06": 1.07, "DD-PBE0": 0.85, "r²SCAN": 0.13, "PBEsol": -0.03}, "axial_b_MHz": {"HSE06": -0.59, "DD-PBE0": -0.59, "r²SCAN": -0.6, "PBEsol": -0.59}, "principal_values_in_HSE06_MHz": [1.69, 1.63, -0.11], "axis_of_b_in_HSE06": "0.71 0.06 0.71"}, {"nucleus": "¹³C", "count": 1, "role": "the one with the most spin in HSE06", "place_Å": "-1.49 -0.79 -1.48", "neighbours": "3 C at 1.48 to 1.49 Å", "spin_on_each_atom": {"HSE06": 0.584, "DD-PBE0": 0.569, "r²SCAN": 0.584, "PBEsol": 0.506}, "spin_in_its_sphere_in_HSE06": {"s": 0.037, "p": 0.379}, "isotropic_a_MHz": {"HSE06": 184, "DD-PBE0": 171, "r²SCAN": 222, "PBEsol": 134}, "core's_part_of_a_in_HSE06_MHz": -83.3, "axial_b_MHz": {"HSE06": 69.5, "DD-PBE0": 68.1, "r²SCAN": 71.9, "PBEsol": 60.5}, "principal_values_in_HSE06_MHz": [324, 115, 115], "axis_of_b_in_HSE06": "0.57 0.58 0.57"}, {"nucleus": "¹³C", "count": 2, "place_Å": "-3.15 -2.42 -1.34", "from_the_nearest_atom_with_the_most_spin_Å": 2.34, "neighbours": "4 C at 1.53 to 1.55 Å", "spin_on_each_atom": {"HSE06": 0.032, "DD-PBE0": 0.031, "r²SCAN": 0.032, "PBEsol": 0.031}, "spin_in_its_sphere_in_HSE06": {"s": 0.005, "p": 0.015}, "isotropic_a_MHz": {"HSE06": 38.8, "DD-PBE0": 38.2, "r²SCAN": 41.3, "PBEsol": 36.4}, "core's_part_of_a_in_HSE06_MHz": -2.45, "axial_b_MHz": {"HSE06": 3.34, "DD-PBE0": 3.28, "r²SCAN": 3.39, "PBEsol": 3.0}, "principal_values_in_HSE06_MHz": [45.5, 35.6, 35.3], "axis_of_b_in_HSE06": "0.58 0.59 0.56"}, {"nucleus": "¹³C", "count": 1, "place_Å": "-3.14 -0.62 -3.14", "from_the_nearest_atom_with_the_most_spin_Å": 2.35, "neighbours": "4 C at 1.53 to 1.55 Å", "spin_on_each_atom": {"HSE06": 0.022, "DD-PBE0": 0.022, "r²SCAN": 0.022, "PBEsol": 0.021}, "spin_in_its_sphere_in_HSE06": {"s": 0.004, "p": 0.01}, "isotropic_a_MHz": {"HSE06": 26.5, "DD-PBE0": 26.1, "r²SCAN": 28.6, "PBEsol": 24.9}, "core's_part_of_a_in_HSE06_MHz": -1.57, "axial_b_MHz": {"HSE06": 2.32, "DD-PBE0": 2.27, "r²SCAN": 2.35, "PBEsol": 2.02}, "principal_values_in_HSE06_MHz": [31.1, 24.4, 23.9], "axis_of_b_in_HSE06": "0.61 0.51 0.61"}, {"nucleus": "¹³C", "count": 2, "place_Å": "-0.47 -1.54 -2.26", "from_the_nearest_atom_with_the_most_spin_Å": 1.48, "neighbours": "4 C at 1.48 to 1.55 Å", "spin_on_each_atom": {"HSE06": -0.003, "DD-PBE0": -0.001, "r²SCAN": -0.006, "PBEsol": 0.005}, "spin_in_its_sphere_in_HSE06": {"s": -0.004, "p": -0.017}, "isotropic_a_MHz": {"HSE06": -26.4, "DD-PBE0": -24.2, "r²SCAN": -26.9, "PBEsol": -17.9}, "core's_part_of_a_in_HSE06_MHz": 3.22, "axial_b_MHz": {"HSE06": 1.01, "DD-PBE0": 1.06, "r²SCAN": 0.97, "PBEsol": 1.14}, "principal_values_in_HSE06_MHz": [-28.0, -26.9, -24.4], "axis_of_b_in_HSE06": "0.60 -0.56 -0.57"}, {"nucleus": "¹³C", "count": 1, "place_Å": "-2.24 0.25 -2.24", "from_the_nearest_atom_with_the_most_spin_Å": 1.49, "neighbours": "4 C at 1.49 to 1.55 Å", "spin_on_each_atom": {"HSE06": -0.006, "DD-PBE0": -0.005, "r²SCAN": -0.009, "PBEsol": 0.001}, "spin_in_its_sphere_in_HSE06": {"s": -0.003, "p": -0.016}, "isotropic_a_MHz": {"HSE06": -18.3, "DD-PBE0": -15.8, "r²SCAN": -18.0, "PBEsol": -8.25}, "core's_part_of_a_in_HSE06_MHz": 3.29, "axial_b_MHz": {"HSE06": 0.8, "DD-PBE0": 0.86, "r²SCAN": 0.8, "PBEsol": 0.95}, "principal_values_in_HSE06_MHz": [-19.7, -18.6, -16.7], "axis_of_b_in_HSE06": "0.65 -0.40 0.65"}, {"nucleus": "¹³C", "count": 2, "place_Å": "-4.03 -3.30 -0.45", "from_the_nearest_atom_with_the_most_spin_Å": 3.72, "neighbours": "4 C at 1.53 to 1.54 Å", "spin_on_each_atom": {"HSE06": 0.01, "DD-PBE0": 0.01, "r²SCAN": 0.011, "PBEsol": 0.011}, "spin_in_its_sphere_in_HSE06": {"s": 0.002, "p": 0.005}, "isotropic_a_MHz": {"HSE06": 12.7, "DD-PBE0": 13.0, "r²SCAN": 14.3, "PBEsol": 14.5}, "core's_part_of_a_in_HSE06_MHz": -0.77, "axial_b_MHz": {"HSE06": 1.21, "DD-PBE0": 1.21, "r²SCAN": 1.29, "PBEsol": 1.18}, "principal_values_in_HSE06_MHz": [15.2, 11.6, 11.4], "axis_of_b_in_HSE06": "0.59 0.59 -0.55"}], "agreement_between_methods": {"about": "Each is against HSE06. The overlap is 1 − Σ|s − s′|/Σ(|s| + |s′|) over all atoms, and is 1 where their spins are the same. The counts and the mean are over the shells above that have a principal value of 5 MHz or more in HSE06, and the mean is of the changes' sizes, in the principal value whose axis lies nearest to that of HSE06's largest.", "DD-PBE0": {"overlap_of_the_atoms'_spins": 0.98, "shells_with_the_same_sign_of_a": "7 of 7", "same_strongest_shell": true, "mean_change_in_the_largest_principal_value_percent": 5}, "r²SCAN": {"overlap_of_the_atoms'_spins": 0.98, "shells_with_the_same_sign_of_a": "7 of 7", "same_strongest_shell": true, "mean_change_in_the_largest_principal_value_percent": 6}, "PBEsol": {"overlap_of_the_atoms'_spins": 0.92, "shells_with_the_same_sign_of_a": "7 of 7", "same_strongest_shell": true, "mean_change_in_the_largest_principal_value_percent": 19}}, "host_crystal": {"space_group": "Fd-3m", "primitive_cell_Å": ["0.0000 1.7799 -1.7799", "-1.7799 -1.7799 0.0000", "0.0000 1.7799 1.7799"], "supercell_matrix": [[-3, 0, 3], [-3, 0, -3], [-3, -6, -3]], "nearest_image_Å": 10.7}, "run_times": ["a rough start in PBEsol or PBEsol+U, an HSE06 relaxation, and the couplings in HSE06 and then in the three other methods, in VASP (216 atoms): 2,529 s on 16 vCPUs (AMD EPYC)."]}